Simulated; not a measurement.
{"formula": "Sr3TiO5", "space_group": "I4/mcm", "property": "Seebeck coefficient against doping and temperature", "of": {"carriers": "electrons"}, "method": {"name": "Boltzmann equation at a constant relaxation time, on r²SCAN's bands with spin–orbit coupling", "program": "The DFT code and BoltzTraP2 26.3.1", "known_error": "In our only tests with gaps over 1 eV in r²SCAN, on three oxides and TiCoSb, whose gaps reach 2.2 eV, it fell short of all 14 measured coefficients, typically by a third."}, "notes": ["BoltzTraP2 interpolated the bands from 338 k-points that symmetry leaves distinct, and misses further points near the edges by about 2 meV.", "Each mass is that of one parabolic band with as many electrons and the same conductivity or Seebeck coefficient.", "The values without an axis are for grains of all orientations side by side.", "While one sign of carrier conducts, the coefficient depends on how the relaxation time changes with energy, and not on its length. The second set of values has scattering in proportion to the density of states, which in doped crystals missed measurements by more, nearly always falling short, and sometimes had the wrong sign.", "The highest power factor is sought among the dopings of 10¹⁷ to 10²¹ per cm³ that give the coefficient the carriers' own sign, and leave the Fermi level within 0.5 eV of the gap.", "Doping only moves the Fermi level in the static crystal's bands, which is crude at 10²¹ per cm³. Phonon drag and polarons are left out, and whether the crystal can be so doped or so heated isn't calculated.", "The remaining notes are on the crystal's structure and ground state.", "In a wide-gap oxide of Ti, V, Nb, Ta, Mo or W, the gap in r²SCAN is typically 0 to 15% below the measured edge of absorption, by our tests."], "values": {"net_doping_per_cm3": [1e+18, 1e+19, 1e+20, 1e+21], "seebeck_coefficient_microvolt_per_K": {"300 K": [-598, -400, -212, -78], "600 K": [-700, -502, -307, -134], "900 K": [-755, -557, -360, -172]}, "seebeck_coefficient_with_scattering_by_density_of_states_microvolt_per_K": {"300 K": [-537, -340, -155, -12], "600 K": [-627, -429, -234, -60], "900 K": [-686, -487, -290, -105]}, "seebeck_coefficient_by_axis_microvolt_per_K": {"a": {"300 K": [-595, -397, -208, -75], "600 K": [-696, -498, -304, -133], "900 K": [-754, -556, -359, -172]}, "c": {"300 K": [-602, -404, -216, -82], "600 K": [-704, -506, -311, -136], "900 K": [-757, -559, -362, -173]}}, "conductivity_over_relaxation_time_1e18_per_ohm_m_s": {"300 K": [0.02, 0.2, 1.9, 15], "600 K": [0.016, 0.15, 1.5, 12], "900 K": [0.011, 0.11, 1.1, 9.6]}, "conductivity_over_relaxation_time_by_axis_1e18_per_ohm_m_s": {"a": {"300 K": [0.016, 0.16, 1.5, 12], "600 K": [0.012, 0.12, 1.2, 9.4], "900 K": [0.0088, 0.087, 0.86, 7.3]}, "c": {"300 K": [0.027, 0.27, 2.7, 23], "600 K": [0.022, 0.22, 2.2, 18], "900 K": [0.017, 0.17, 1.6, 14]}}, "fermi_level_above_the_conduction_band_bottom_eV": {"300 K": [-0.12, -0.06, 0.01, 0.13], "600 K": [-0.29, -0.17, -0.05, 0.1], "900 K": [-0.51, -0.33, -0.15, 0.05]}, "conductivity_mass_in_electron_masses": {"300 K": [1.4, 1.4, 1.5, 1.8], "600 K": [1.8, 1.8, 1.9, 2.3], "900 K": [2.5, 2.5, 2.5, 2.9]}, "seebeck_mass_in_electron_masses": {"300 K": [2.2, 2.2, 2.3, 2.7], "600 K": [2.5, 2.5, 2.5, 2.6], "900 K": [2.5, 2.5, 2.5, 2.5]}, "highest_power_factor_over_relaxation_time_1e10_W_per_m_K2_s": {"300 K": 10, "600 K": 23, "900 K": 29}, "doping_at_that_power_factor_per_cm3": {"300 K": 3e+20, "600 K": 7e+20, "900 K": 9e+20}, "seebeck_coefficient_at_that_power_factor_microvolt_per_K": {"300 K": -128, "600 K": -160, "900 K": -181}, "gap_of_these_bands_eV": 3.47}, "structure": {"cell": {"a": 6.897, "c": 11.448}, "sites": [["Sr", "4a", 0, 0, 0.25], ["Sr", "8h", 0.1791, 0.6791, 0], ["Ti", "4b", 0, 0.5, 0.25], ["O", "4c", 0, 0, 0], ["O", "16l", 0.1453, 0.6453, 0.3474]], "relaxed_in": "r²SCAN", "starting_structure": "a calculated one from the Alexandria database"}, "ground_state": {"method": "r²SCAN", "program": "dft", "energy_above_hull_meV_per_atom": 64, "magnetic_order": "none"}, "notes_on_the_results": {"notes": ["The bands have a gap of 3.47 eV, against a gap of 3.47 eV without spin–orbit coupling.", "Within 0.3 eV of their bottom, the conduction bands have minima at the zone-boundary point k = (0.5, 0.5, 0) (2 valleys). Here k is in the reciprocal axes of the conventional cell. Valleys with a barrier of under 15 meV between them count as one."]}, "run_times": {"this_property": ["r²SCAN+SOC single point with band energies, 3 runs (18 atoms, 32 k-points): from 18 s (bands at 22 k-points) to 91 s (bands at 224 k-points) on 16 vCPUs (AMD EPYC), summing to 2.8 min.", "BoltzTraP2, band interpolation and Boltzmann transport (18 atoms, 15 bands, 338 irreducible k-points): 7 s on 4 vCPUs (AMD EPYC).", "BoltzTraP2, band interpolation and search for valleys (18 atoms, 15 bands, 338 irreducible k-points): 4 s on 4 vCPUs (AMD EPYC).", "Together these used 45 vCPU-minutes."]}}